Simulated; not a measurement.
{"formula": "Na2CoTeO6", "space_group": "Cc", "property": "Bader charges", "method": {"name": "r²SCAN+U (U = 2.3 eV on Co), with Bader's analysis of the density", "program": "our DFT code", "known_error": "In our tests on over 100 crystals, our DFT code's and VASP's mean charges of an element differed by 0.01 e in the median, and by about 0.3 e at most, in perchlorates, where our DFT code's match a calculation with all the electrons."}, "notes": ["A Bader charge is not an oxidation state: in a salt it's usually smaller, and in an alloy it also counts how the atoms share the space.", "Our own script averages the atoms' charges, and gives any maximum of the density on a bond between two like atoms of a non-metal or metalloid to those atoms.", "The values leave out spin–orbit coupling.", "The remaining notes are on the crystal's structure and ground state.", "The crystal's structure is within 0.1 Å of space group P-31c.", "In our tests on oxides, the gap in r²SCAN with a U missed measured ones by 0.5 eV on average, and was about as often too wide as too narrow.", "r²SCAN+U can choose the wrong magnetic order, or give one to a crystal that really has none.", "With a U, an order of the d orbitals can distort a crystal far more than it really does."], "caution": "The crystal's structure or ground state is in some doubt; see the notes after the results.", "structure": {"cell": {"a": 5.058, "b": 8.804, "c": 10.471, "beta": 90.42}, "sites": [["Na", "4a", 0, 0.1637, 0], ["Na", "4a", 0.0009, 0.1682, 0.4321], ["Co", "4a", 0.4949, 0.3305, 0.2161], ["Te", "4a", 0.4996, 0.0006, 0.716], ["O", "4a", 0.1168, 0.3321, 0.613], ["O", "4a", 0.1857, 0.0301, 0.613], ["O", "4a", 0.2, 0.3551, 0.1134], ["O", "4a", 0.3017, 0.142, 0.819], ["O", "4a", 0.314, 0.474, 0.3191], ["O", "4a", 0.3856, 0.1724, 0.3186]], "relaxed_in": "r²SCAN+U (U = 2.3 eV on Co)", "starting_structure": "a guess, made by putting other elements into another crystal's structure, and relaxing or resizing it with learned potentials"}, "values": {"mean_charges_e": {"Na": 0.89, "Co": 1.67, "Te": 3.39, "O": -1.14}, "mean_basin_volumes_Å3": {"Na": 8.0, "Co": 6.7, "Te": 8.8, "O": 14.2}}, "ground_state": {"method": "r²SCAN+U", "program": "our DFT code", "energy_above_hull_meV_per_atom": 0, "magnetic_order": "antiferromagnetic", "kind_of_order_is_decided_in_this_method": false}, "notes_on_the_results": {"notes": ["The remaining notes are on the crystal's structure and ground state.", "The crystal's relaxation began in space group P-31c with 20 atoms in the primitive cell, and didn't keep that symmetry.", "The magnetic order is undecided, since the lowest states are too close to rank with confidence."]}, "run_times": {"this_property": ["Our DFT code, r²SCAN+U single point with Bader charges (40 atoms, 90 k-points, spin-polarised): 6.9 min on 16 vCPUs (Intel Xeon)."]}}